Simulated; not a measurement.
{"formula": "Ca2ZnAs2", "space_group": "Cmc2_1", "property": "large polarons", "method": {"name": "r²SCAN, by Fröhlich's model and Feynman's solution of it, from the band masses, the Born charges and the vibrations at Γ", "program": "our DFT code", "known_error": "In our tests on six simple semiconductors and halides, the electrons' coupling lay within 20% of the value that follows from measurements in five (listed by Devreese, arXiv:cond-mat/0004497) and was half of it in CuCl (whose measured phonon we took from memory), and holes, edges of d or f bands and compounds of Pb, Bi or Po weren't tested."}, "notes": ["Spin–orbit coupling is left out. Where an edge is made of the levels of As, other than s levels, it can change that carrier's mass severalfold, and the other values change with the mass.", "Masses are in electron masses, at the polar phonons' energy from each band edge, and α is the Fröhlich coupling. The model leaves out short-range forces, which can trap a carrier whatever its α.", "Here k is in the reciprocal vectors of the cell that is given.", "The remaining notes are on the crystal's structure and ground state.", "The gap in r²SCAN is typically 20 to 30% too narrow, by our tests."], "caution": "Some of these results are doubtful; see the notes after them.", "structure": {"cell": {"a": 4.188, "b": 15.888, "c": 7.13}, "sites": [["Ca", "4a", 0, 0.0303, 0], ["Ca", "4a", 0, 0.2037, 0.3334], ["Zn", "4a", 0, 0.4063, 0.1542], ["As", "4a", 0, 0.1706, 0.7426], ["As", "4a", 0, 0.4361, 0.7914]], "relaxed_in": "r²SCAN", "starting_structure": "a calculated one, made by putting other elements into a structure from the Materials Project or the Crystallography Open Database and relaxing it with the learned potential PET-OMat"}, "values": {"electron_frohlich_coupling": 0.714, "electron_polaron_binding_meV": 21, "electron_polaron_mass_m_e": 0.4, "hole_frohlich_coupling": 0.729, "hole_polaron_binding_meV": 21, "hole_polaron_mass_m_e": 0.49, "mean_longitudinal_polar_phonon_meV": 29}, "ground_state": {"method": "r²SCAN", "program": "our DFT code", "energy_above_hull_meV_per_atom": 0, "magnetic_order": "none"}, "notes_on_the_results": {"notes": ["ε∞ is 9.19 and ε₀ is 16.5, and 1/ε∞ − 1/ε₀, as a mean over directions, is 0.0481. The longitudinal polar modes that screen most lie between 24 and 32 meV.", "Electrons, at the zone-boundary point k = (0, 1, 0): the conductivity mass is 0.34, and α uses ⟨√m⟩² = 0.44. Summed over the polar modes, α is 0.71, and with a mean phonon of 29 meV the length √(ħ/2mω) is 17.3 Å. The polaron is bound by 20.6 meV, and its mass is 0.40. With the band's anisotropy, the coupling adds to the polaron's mass, to first order, as α = 0.92 would in a round band. By direction and band, the masses run from about 0.15 to 1.2 or more, so one mass stands for them only roughly. Another valley at Γ, 0.09 eV further from the gap, is left out.", "Holes, at Γ: the conductivity mass is 0.42, and α uses ⟨√m⟩² = 0.46. Summed over the polar modes, α is 0.73, and with a mean phonon of 29 meV the length √(ħ/2mω) is 16.9 Å. The polaron is bound by 21.0 meV, and its mass is 0.49. With the band's anisotropy, the coupling adds to the polaron's mass, to first order, as α = 0.92 would in a round band. By direction and band, the masses run from about 0.14 to 1.1 or more, so one mass stands for them only roughly.", "Each band within 0.12 eV of an edge is calculated out to 0.4 Å⁻¹ from it, and interpolated smoothly between the calculated directions. The conductivity mass is from the carriers' mean squared speed in those bands, by Boltzmann's weights. Their kT is set to two fifths of the phonons' energy, so that a parabolic band's current would be carried at that energy.", "For the coupling and the range of masses, a band is taken as a parabola in each direction, which understates α and the polaron's mass where it flattens further out. Where it doesn't reach the phonons' energy, the parabola is fitted where it comes nearest to that, and is rough. In the coupling, a split-off band counts by its Boltzmann factor at 300 K, or is left out if it's over 0.04 eV away and flat in some direction. A polaron's mass is the conductivity mass times the factor that Feynman's whole solution gives for the ellipsoid that best fits its band.", "With so narrow a calculated gap, ε∞ and a light band's mass can be far off, and the polarons' values with them.", "The remaining notes are on the crystal's structure and ground state.", "Only estimates put some other structures of this formula higher, so one may still be lower. They rest partly on a stored DFT result in ABINIT's r²SCAN, shifted by a fit to the scale of our DFT code's r²SCAN, and partly on a structure that a learned potential relaxed, and DFT didn't."]}, "run_times": {"this_property": ["Our DFT code, r²SCAN DFPT Γ-point phonons, permittivity and Born charges with their ground state (10 atoms, 135 k-points, 450-point k-mesh for the density and further k-points of its own for the field's response): 2.3 min on 16 vCPUs (AMD EPYC).", "Our DFT code, r²SCAN single point with band energies, 4 runs (10 atoms, 48 k-points): from 8 s (bands at 4 k-points) to 27 s (bands at 56 k-points) on 4 vCPUs (AMD EPYC), summing to 70 s.", "Together these used 41 vCPU-minutes."]}}